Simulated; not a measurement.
{"material": "amorphous SiO₂/largely crystalline HfO₂ with an oxide layer of Cs", "family": "dipole layers between amorphous silica and largely crystalline hafnia", "design": {"dopant": "Cs", "codopant": null, "share": 50}, "added_cations_1e14_per_cm2": {"Cs": 7.26}, "method": "Learned potentials made this structure. NEP89 quenched the two films, and PET-MAD relaxed them, and then, with every mass set to 25 u, melted the middle of the stack at 5000 K, held it at 3200 K for 4.5 ps, cooled it to 1400 K in 9 ps and then to 100 K, and relaxed it. r²SCAN at 500 eV (PAW, Γ point, dipole correction) then relaxed it for up to 12 steps, towards 0.12 eV/Å. Atoms tagged 0 stayed where the potentials put them, and those tagged 2 moved as one body. The undoped stacks' and crystalline oxides' values were calculated beforehand in the DFT code, with the same PAW files. A threshold shift is the vacuum step of a blank, which is the same stack with a layer of HfO₂, less this stack's.", "check_against_measurements": "This method missed its check: for six elements, differences between mean shifts were 0.32 V off, where 0.25 was allowed and predicting no change gives 0.44. That supports a large change's direction, and not its size. The other quantities are unchecked. No measured shift was compared for Cs.", "limits": "There is no silicon channel, gate metal or fixed charge, and the layer was put at the interface by hand. The potentials have no explicit long-range electrostatics. PET-MAD's energies favour large dipoles more than r²SCAN's do, so it probably exaggerates differences between layers. The slab's free faces can set its gap. The melt's height is fixed by an assumed volume for each oxide, which the added thickness mostly repeats.", "note": "This is one small glass. Its step scatters from glass to glass by 0.6 to 1.2 V, depending on the layer, so only the mean of many is a prediction. A state's shares are as the DFT code divides it among the atoms, and another division would give other shares.", "zero_of_the_shifts": "The blank only adds HfO₂ to HfO₂, which should shift nothing, yet its vacuum step lies 0.26 ± 0.05 V from that of the stack with no layer, for an unknown cause. So the zero of these shifts is unsure by about that much, and those from the blank were mostly more negative than the measured ones.", "threshold_shift_of_all_cells_V": {"mean": -2.41, "standard_error": 0.131, "cells": 118, "mean_from_the_stack_with_no_layer": -2.133}, "r2SCAN": {"vacuum_step_hafnia_less_silica_eV": 0.82, "slab_gap_eV": 2.986, "highest_filled_state_shares": {"O": 0.92, "Si": 0.0, "Hf": 0.05, "Cs": 0.03}, "lowest_empty_state_shares": {"O": 0.5, "Si": 0.08, "Hf": 0.05, "Cs": 0.36}, "threshold_shift_V": -2.096, "largest_force_left_eV_per_angstrom": 0.435, "dopants": {"Cs": {"effective_coordination_number": 4.18, "oxygen_bond_angstrom": 2.943, "share_of_its_oxygens_on_Si": 0.52, "share_of_its_oxygens_on_Hf": 0.48}}, "Si_O_Si_bridges": 46, "oxygens_on_one_Si": 4, "O_O_bonds": 0}, "structure_from_the_learned_potentials": {"cell_angstrom": [10.5, 10.5, 31.0], "elements": "O O O O O O Si O Si Si Si O O O O O Si Si Si O O O O O O Si Si Si O O O Si O O O O Si O O O O Si O O O O Si Si O O Si Si O O Si O O O O O Si Si Si Si O O O Si O O O Si O O Hf O O Hf Hf Hf O O O Hf O O O O Hf O O O Hf O O Hf O O O O Hf O Hf O O Hf O O O O O O Hf Hf Hf O Hf Hf O O O Hf Hf O Hf O O O Hf O Hf O O O O O O O O Hf Hf O O Hf Cs O Cs Cs Cs Cs Cs O O O Cs Cs", "tags": "010001100100101110101101100111011110100001101111011100001100000110101010222211121121122122122121222111221222211122111111122211121211212121222211111111111111", "positions_angstrom": [[2.609, 7.785, 8.476], [6.156, 6.078, 11.729], [5.663, 5.964, 8.693], [4.306, 8.141, 6.528], [8.296, 1.01, 6.364], [7.592, 8.178, 12.466], [8.512, 2.49, 13.31], [8.242, 5.737, 7.688], [5.286, 4.387, 8.627], [10.022, 4.882, 11.984], [10.488, 8.053, 6.642], [6.395, 3.799, 7.617], [2.214, 3.349, 10.066], [2.153, 3.563, 5.908], [5.236, 4.029, 10.217], [2.011, 1.001, 8.865], [2.133, 6.421, 11.897], [8.825, 5.439, 6.201], [1.254, 8.073, 9.343], [3.838, 4.085, 7.965], [4.326, 1.796, 9.148], [3.498, 5.632, 11.493], [0.274, 1.742, 6.198], [9.615, 3.67, 13.003], [5.127, 1.456, 13.129], [6.728, 1.001, 6.695], [0.624, 3.317, 6.442], [4.453, 0.461, 11.996], [7.78, 7.012, 9.936], [0.852, 9.559, 10.012], [6.477, 1.127, 8.322], [5.342, 0.542, 9.253], [2.449, 7.549, 12.965], [5.571, 0.282, 10.832], [5.137, 3.99, 12.787], [6.797, 8.0, 7.712], [0.632, 3.371, 9.615], [1.538, 8.068, 6.124], [9.853, 0.628, 8.392], [2.889, 5.972, 6.452], [6.051, 10.086, 6.271], [3.278, 8.688, 13.885], [0.157, 1.896, 10.298], [4.785, 4.361, 5.548], [3.135, 1.228, 11.366], [0.985, 5.414, 12.511], [2.924, 1.904, 9.878], [0.557, 0.557, 9.428], [9.567, 6.902, 5.904], [10.248, 4.431, 10.432], [6.138, 2.735, 13.001], [7.576, 6.912, 11.553], [9.976, 4.324, 5.872], [4.895, 9.647, 8.592], [7.15, 6.618, 8.505], [6.222, 2.207, 5.711], [1.366, 7.09, 10.614], [2.187, 9.605, 14.584], [7.487, 4.775, 5.439], [0.604, 3.731, 7.996], [3.409, 4.463, 6.431], [5.507, 8.925, 7.274], [6.265, 3.812, 5.997], [4.992, 5.007, 11.499], [4.063, 9.602, 12.681], [0.049, 7.833, 8.293], [9.211, 1.22, 13.89], [2.859, 7.511, 6.892], [8.839, 5.952, 12.066], [9.984, 9.557, 6.293], [7.418, 2.436, 12.022], [9.77, 0.587, 6.785], [8.882, 3.6, 23.547], [1.889, 8.851, 23.554], [7.132, 10.265, 24.033], [3.632, 1.205, 25.561], [7.157, 4.732, 21.752], [3.633, 0.834, 19.85], [1.875, 3.321, 21.381], [5.384, 2.352, 25.135], [5.174, 7.235, 19.782], [1.886, 7.216, 19.848], [3.638, 8.896, 25.513], [0.112, 0.771, 20.371], [3.603, 7.458, 21.756], [1.885, 6.129, 23.745], [7.135, 6.456, 25.557], [0.15, 4.754, 21.933], [7.134, 5.014, 24.031], [1.885, 3.601, 23.55], [1.634, 2.005, 19.789], [5.387, 3.598, 23.548], [3.634, 10.264, 24.036], [7.094, 7.526, 21.403], [8.884, 8.849, 23.551], [7.028, 6.046, 19.832], [0.136, 6.455, 25.559], [5.383, 0.877, 23.747], [7.134, 1.206, 25.557], [7.147, 2.969, 14.296], [0.17, 6.042, 20.388], [3.62, 4.75, 21.913], [8.883, 2.352, 25.132], [3.636, 3.647, 25.507], [3.615, 9.98, 21.835], [1.886, 7.6, 25.137], [1.885, 0.879, 23.746], [0.134, 1.207, 25.56], [3.636, 6.454, 25.558], [8.887, 1.925, 19.818], [9.045, 7.182, 19.85], [5.261, 4.733, 19.865], [0.134, 10.266, 24.035], [3.635, 5.014, 24.031], [8.86, 8.547, 21.412], [0.094, 2.232, 21.766], [5.435, 3.375, 21.375], [3.595, 6.032, 20.35], [7.179, 2.201, 21.769], [3.657, 1.068, 17.989], [5.454, 10.018, 19.895], [5.385, 7.601, 25.133], [1.884, 2.352, 25.135], [0.134, 8.897, 25.51], [5.331, 8.634, 21.369], [0.138, 10.002, 21.923], [1.793, 10.002, 19.886], [8.884, 0.876, 23.745], [1.919, 8.673, 21.421], [5.383, 8.849, 23.548], [7.152, 0.772, 20.361], [7.142, 9.99, 21.922], [5.385, 6.126, 23.742], [8.88, 9.941, 19.91], [7.132, 8.898, 25.507], [3.64, 2.292, 21.381], [7.134, 3.649, 25.509], [5.624, 2.02, 19.808], [0.131, 3.648, 25.506], [0.134, 5.016, 24.032], [8.885, 7.601, 25.136], [8.885, 6.128, 23.745], [0.161, 7.5, 21.774], [8.868, 3.406, 21.398], [6.441, 6.093, 14.962], [1.86, 4.736, 19.9], [3.235, 8.76, 17.364], [8.858, 8.334, 17.441], [10.454, 3.358, 17.637], [6.728, 9.853, 14.493], [5.334, 3.167, 17.272], [7.191, 6.106, 17.937], [9.12, 4.672, 19.843], [4.412, 8.014, 14.764], [10.272, 9.135, 12.869], [1.688, 1.852, 14.071]]}, "structure_after_r2SCAN": {"cell_angstrom": [10.5, 10.5, 31.0], "elements": "O O O O O O Si O Si Si Si O O O O O Si Si Si O O O O O O Si Si Si O O O Si O O O O Si O O O O Si O O O O Si Si O O Si Si O O Si O O O O O Si Si Si Si O O O Si O O O Si O O Hf O O Hf Hf Hf O O O Hf O O O O Hf O O O Hf O O Hf O O O O Hf O Hf O O Hf O O O O O O Hf Hf Hf O Hf Hf O O O Hf Hf O Hf O O O Hf O Hf O O O O O O O O Hf Hf O O Hf Cs O Cs Cs Cs Cs Cs O O O Cs Cs", "tags": "010001100100101110101101100111011110100001101111011100001100000110101010222211121121122122122121222111221222211122111111122211121211212121222211111111111111", "positions_angstrom": [[2.609, 7.785, 8.476], [6.11, 6.142, 11.683], [5.663, 5.964, 8.693], [4.306, 8.141, 6.528], [8.296, 1.01, 6.364], [7.654, 8.184, 12.421], [8.547, 2.506, 13.408], [8.242, 5.737, 7.688], [5.286, 4.387, 8.627], [10.006, 4.869, 11.997], [10.488, 8.053, 6.642], [6.395, 3.799, 7.617], [2.223, 3.334, 10.047], [2.153, 3.563, 5.908], [5.285, 4.009, 10.207], [2.009, 1.017, 8.822], [2.138, 6.393, 11.877], [8.825, 5.439, 6.201], [1.259, 8.076, 9.343], [3.838, 4.085, 7.965], [4.327, 1.781, 9.139], [3.468, 5.558, 11.41], [0.274, 1.742, 6.198], [9.623, 3.692, 13.059], [5.136, 1.49, 13.11], [6.728, 1.001, 6.695], [0.624, 3.317, 6.442], [4.425, 0.468, 12.028], [7.796, 6.998, 9.925], [0.882, 9.572, 9.98], [6.477, 1.127, 8.322], [5.348, 0.536, 9.272], [2.569, 7.492, 12.927], [5.539, 0.258, 10.851], [5.196, 4.018, 12.76], [6.797, 8.0, 7.712], [0.64, 3.376, 9.624], [1.538, 8.068, 6.124], [9.853, 0.628, 8.392], [2.889, 5.972, 6.452], [6.051, 10.086, 6.271], [3.338, 8.602, 13.902], [0.161, 1.9, 10.282], [4.785, 4.361, 5.548], [3.114, 1.18, 11.34], [0.948, 5.453, 12.498], [2.923, 1.885, 9.879], [0.573, 0.574, 9.414], [9.567, 6.902, 5.904], [10.25, 4.42, 10.448], [6.165, 2.744, 13.006], [7.574, 6.901, 11.54], [9.976, 4.324, 5.872], [4.895, 9.647, 8.592], [7.15, 6.618, 8.505], [6.222, 2.207, 5.711], [1.37, 7.115, 10.622], [2.206, 9.414, 14.655], [7.487, 4.775, 5.439], [0.604, 3.731, 7.996], [3.409, 4.463, 6.431], [5.507, 8.925, 7.274], [6.265, 3.812, 5.997], [5.0, 5.012, 11.474], [4.083, 9.619, 12.759], [0.049, 7.833, 8.293], [9.229, 1.288, 14.106], [2.859, 7.511, 6.892], [8.779, 5.891, 12.059], [9.984, 9.557, 6.293], [7.484, 2.375, 12.092], [9.77, 0.587, 6.785], [9.002, 3.571, 23.271], [2.009, 8.822, 23.278], [7.252, 10.236, 23.757], [3.752, 1.176, 25.285], [7.258, 4.716, 21.49], [3.741, 0.802, 19.626], [1.986, 3.31, 21.111], [5.504, 2.323, 24.859], [5.314, 7.215, 19.535], [2.019, 7.222, 19.595], [3.757, 8.867, 25.236], [0.22, 0.792, 20.079], [3.732, 7.446, 21.51], [2.005, 6.1, 23.469], [7.255, 6.426, 25.281], [0.268, 4.713, 21.638], [7.254, 4.986, 23.755], [2.004, 3.572, 23.274], [1.757, 2.007, 19.531], [5.507, 3.569, 23.272], [3.753, 10.235, 23.76], [7.258, 7.504, 21.117], [9.004, 8.82, 23.275], [7.207, 6.005, 19.626], [0.255, 6.426, 25.283], [5.502, 0.848, 23.471], [7.254, 1.177, 25.281], [7.144, 3.021, 14.323], [0.299, 6.033, 20.121], [3.751, 4.712, 21.643], [9.003, 2.323, 24.856], [3.755, 3.618, 25.23], [3.738, 9.966, 21.522], [2.006, 7.571, 24.861], [2.004, 0.85, 23.47], [0.253, 1.178, 25.283], [3.756, 6.424, 25.281], [8.976, 1.952, 19.534], [9.216, 7.221, 19.529], [5.402, 4.728, 19.622], [0.254, 10.237, 23.759], [3.754, 4.986, 23.755], [8.998, 8.556, 21.12], [0.198, 2.205, 21.495], [5.541, 3.351, 21.111], [3.729, 6.017, 20.126], [7.283, 2.178, 21.493], [3.689, 0.991, 17.732], [5.566, 10.003, 19.61], [5.505, 7.572, 24.857], [2.004, 2.323, 24.859], [0.253, 8.868, 25.234], [5.473, 8.606, 21.11], [0.249, 9.981, 21.613], [1.904, 9.996, 19.601], [9.004, 0.847, 23.468], [2.033, 8.663, 21.156], [5.502, 8.82, 23.272], [7.26, 0.77, 20.074], [7.267, 9.965, 21.625], [5.505, 6.098, 23.466], [8.99, 9.956, 19.594], [7.251, 8.869, 25.231], [3.763, 2.262, 21.116], [7.254, 3.62, 25.233], [5.728, 2.02, 19.496], [0.251, 3.619, 25.23], [0.254, 4.987, 23.756], [9.005, 7.572, 24.86], [9.005, 6.099, 23.469], [0.281, 7.47, 21.508], [8.973, 3.386, 21.137], [6.608, 6.128, 14.844], [2.013, 4.75, 19.657], [3.688, 8.582, 17.373], [9.282, 8.368, 17.152], [9.287, 3.606, 17.17], [6.71, 9.852, 14.517], [5.043, 3.336, 17.109], [7.329, 5.969, 17.686], [9.132, 4.734, 19.633], [4.5, 7.918, 14.723], [10.343, 9.333, 12.875], [1.823, 1.496, 15.67]]}, "run_times": ["melt and quench of 2 cells with the learned potential PET-MAD, 64 runs (156 atoms): 2,062 to 5,764 s each on 4 vCPUs (AMD EPYC, Intel Xeon).", "r²SCAN relaxation, 125 runs (156 atoms): 145 to 1,074 s each on 16 vCPUs (AMD EPYC, Intel Xeon).", "HSE06 single point, 4 runs (156 atoms): 440 to 993 s each on 16 vCPUs (AMD EPYC, Intel Xeon)."]}